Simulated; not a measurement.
{"formula": "AgH3F4", "space_group": "R-3c", "property": "effective masses", "method": {"name": "r²SCAN without spin–orbit coupling or phonons, as the bare bands' conductivity masses, averaged over each edge's carriers at 300 K", "program": "The DFT code and BoltzTraP2 26.3.1", "known_error": "We have no test on bands as narrow as its holes', whose masses depend strongly on the functional, and whose real carriers often hop as small polarons, while in our tests the electrons' masses of 12 semiconductors were 8% off HSE06's."}, "notes": ["A carrier's mass is the harmonic mean over directions.", "The distance to the next band is the least at one k-point, among the states within 0.1 eV of the edge.", "Coordinates of k are in the reciprocal axes of the conventional cell.", "The remaining notes are on the crystal's structure and ground state.", "r²SCAN puts Cu's and Ag's filled d levels too high, so such a compound's gap is typically 1 to 2 eV too narrow, and can close."], "caution": "The crystal's structure or ground state is in some doubt; see the notes after the results.", "structure": {"cell": {"a": 7.092, "c": 10.974}, "sites": [["Ag", "6b", 0, 0, 0], ["H", "18e", 0.1983, 0, 0.25], ["F", "6a", 0, 0, 0.25], ["F", "18e", 0.3374, 0, 0.25]], "relaxed_in": "r²SCAN", "starting_structure": "a calculated one, made by putting other elements into a structure from the Materials Project or the Crystallography Open Database and relaxing it with the learned potential PET-OMat"}, "values": {"electron_mass_mₑ": 0.58, "electron_masses_by_direction_mₑ": {"in the ab plane": 0.57, "along c": 0.59}, "electron_density_of_states_mass_mₑ": 0.57, "effective_density_of_conduction_states_at_300_K_per_cm3": 1.1e+19, "conduction_bottom_at": "Γ", "distance_to_the_next_conduction_band_eV": 3.44, "hole_mass_mₑ": 5.7, "hole_masses_by_direction_mₑ": {"in the ab plane": 4.6, "along c": 10}, "hole_density_of_states_mass_mₑ": 19, "effective_density_of_valence_states_at_300_K_per_cm3": 2.1e+21, "valence_top_at": "zone-boundary point k = (0, 0.5, 1)", "distance_to_the_next_valence_band_eV": 0.0}, "ground_state": {"method": "r²SCAN", "program": "dft", "energy_above_hull_meV_per_atom": 0, "magnetic_order": "none"}, "notes_on_the_results": {"notes": ["The valence band comes within 0.02 eV of its top at Γ too.", "The remaining notes are on the crystal's structure and ground state.", "The crystal's relaxation moved far from the starting structure."]}, "run_times": {"this_property": ["r²SCAN single point with band energies (16 atoms, 80 k-points, bands at 50 k-points): 9 s on 4 vCPUs (Intel Xeon).", "r²SCAN single point with band energies, 4 runs (16 atoms, 80 k-points): from 6 s (bands at 282 k-points) to 14 s (bands at 256 k-points) on 16 vCPUs, summing to 42 s.", "BoltzTraP2, band interpolation and Boltzmann transport (16 atoms, 7 bands, 556 irreducible k-points): 9 s on 4 vCPUs (Intel Xeon).", "Together these used 12 vCPU-minutes."]}}